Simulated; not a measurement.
{"formula": "Ag3Pd3Se8", "space_group": "R-3m", "property": "relaxed structure and formation energy", "method": {"name": "r²SCAN", "program": "dft", "known_error": "On compounds other than oxides and halides in our tests, it missed measured formation enthalpies by 0.06 eV per atom and volumes by 1.6% on average. Its competing phases and elements may have used any of our builds. Put on one zero, their energies agreed within 0.13 meV per atom in nine of ten, but about one magnetic run in fifty ended in another state."}, "notes": ["A learned potential took the relaxation's first steps, and DFT finished it. No distortion of lower symmetry was looked for, except any that an order of spins or orbitals brings, so the crystal may be unstable against one.", "The hull is built from a list of measured and predicted phases of these elements, in the same method. Most of those were relaxed by a learned potential and then loosely by DFT, which in a few left the potential's cell as it was.", "In our tests the cohesive energies of 22 transition metals missed by 0.4 eV per atom on average, and a compound carries its elements' errors in proportion.", "The states at the Fermi level are averaged over about 0.1 eV.", "A label such as Ag1 counts that element's sites, in the structure's order.", "The formation energy is relative to fcc Ag, fcc Pd (ferromagnetic in r²SCAN, unlike the real metal; the moments lower that metal by about 10 meV per Pd atom) and trigonal Se.", "Our list of phases has no other structure of this formula, so none was compared."], "values": {"formation_energy_eV_per_atom": -0.179, "energy_above_hull_meV_per_atom": 75, "cohesive_energy_eV_per_atom": 3.12, "band_gap_eV": 0.0, "states_at_fermi_level_per_eV_per_atom": 0.64, "unenhanced_sommerfeld_coefficient_mJ_per_K2_per_mol_of_atoms": 1.5, "density_g_per_cm3": 6.68, "volume_Å3_per_atom": 22.64, "magnetic_order": "none", "dimensions_of_bonding": 3, "is_polar": false, "nearest_neighbours_Å": {"Pd–Se": 2.53, "Ag–Se": 2.59}, "neighbours": {"Ag1": "6 Se at 2.66 Å [AgSe₆ octahedron, angles 82 to 98°]", "Ag2": "4 Se (3 at 2.59 and 1 at 2.64 Å) [AgSe₄ tetrahedron]", "Pd": "6 Se (4 at 2.53 and 2 at 2.56 Å) [PdSe₆ octahedron, angles 82 to 98°]", "Se1": "3 Pd at 2.56 Å and 1 Ag at 2.64 Å", "Se2": "2 Pd at 2.53 Å and 2 Ag at 2.59 and 2.66 Å"}, "shortest_distances_of_other_pairs_Å": {"Pd–Pd": 3.82, "Ag–Pd": 3.83}, "lowest_mixture_of_other_formulas": [{"formula": "PdSe2", "space_group": "Pbca", "share_of_atoms": 0.643, "formation_energy_eV_per_atom": -0.325, "structure_is_from": "the Materials Project"}, {"formula": "Ag2Se", "space_group": "P2_12_12_1", "share_of_atoms": 0.286, "formation_energy_eV_per_atom": -0.132, "structure_is_from": "the Materials Project"}, {"formula": "AgSe2", "space_group": "Pnnm", "share_of_atoms": 0.071, "formation_energy_eV_per_atom": -0.088, "structure_is_by_analogy": true}], "energy_above_that_mixture_meV_per_atom": 75}, "structure": {"cell": {"a": 7.646, "c": 18.784}, "sites": [["Ag", "3a", 0, 0, 0], ["Ag", "6c", 0, 0, 0.3764], ["Pd", "9d", 0.5, 0, 0.5], ["Se", "6c", 0, 0, 0.2358], ["Se", "18h", 0.1514, 0.8486, 0.093]], "relaxed_in": "r²SCAN", "before_relaxation": {"source": "a calculated one from the Alexandria database", "space_group": "R-3m", "cell": {"a": 7.729, "c": 18.934}, "sites": [["Ag", "3a", 0, 0, 0], ["Ag", "6c", 0, 0, 0.377], ["Pd", "9d", 0.5, 0, 0.5], ["Se", "6c", 0, 0, 0.2355], ["Se", "18h", 0.1504, 0.8496, 0.0933]]}}, "notes_on_the_results": {"notes": ["Through its 6 Se, Ag1 shares edges with 6 Pd, and corners with 6 Ag (Ag–Se–Ag 118°). Through its 4 Se, Ag2 shares corners with 3 Ag (Ag–Se–Ag 118°) and 9 Pd. Through its 6 Se, Pd shares edges with 2 Ag and 4 Pd, and corners with 6 Ag.", "No lower state came from starting with parallel spins."]}, "run_times": {"relaxation_and_ground_state": ["The learned potential PET-MAD, first guess at the structure, which DFT may not use (14 atoms): 16 s on 4 vCPUs (Intel Xeon).", "r²SCAN single point, 4 runs (14 atoms): from 14 s (3×3×3 k-mesh, spin-polarised) to 32 s (5×5×5 k-mesh, spin-polarised, light settings) on 4 vCPUs (Intel Xeon), summing to 88 s.", "r²SCAN single point (14 atoms, 7×7×7 k-mesh): 16 s on 16 vCPUs (Intel Xeon).", "r²SCAN relaxation (14 atoms, 5×5×5 k-mesh, 5 steps): 16 s on 16 vCPUs (Intel Xeon).", "r²SCAN single point with band energies (14 atoms, 5×5×5 k-mesh, bands at 101 k-points): 23 s on 16 vCPUs (Intel Xeon).", "Together these used 22 vCPU-minutes."]}}